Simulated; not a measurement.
{"formula": "KVCl4", "space_group": "I4_1/amd", "property": "orbital make-up of the electronic states", "method": {"name": "r²SCAN+U+rVV10 (U = 1 eV on V), with Löwdin's projections of the states", "program": "our DFT code", "known_error": "In our tests on eleven compounds of Cr to Ni, VASP's U, which acts on other orbitals than our DFT code's, gave the d states 1 to 9 points more of the valence edge, in one made the lowest empty state another band's, and moved the d states' centre up by up to 0.4 eV and the anion's p down by up to 0.6 in the five where those were compared, while another choice of orbitals often changes a share by 10 to 60% of itself."}, "notes": ["Our DFT code projects the states on free atoms' orbitals, made orthogonal by Löwdin's method, and our own script averages over energy, so counts and shares are approximate.", "A shell's centre is the mean energy of the middle 80% of its filled states, over all its element's atoms, and its marks are the means around their 10% and 90% points. Its count includes its share of the bonds, so a formally empty shell has one too.", "Energies are from the valence-band top, and states are counted down to −17 eV. A shell may have gaps between its marks, so its centre is a mean and needn't be a level. Weight in a distant band can pull a mark far out, and the centre too.", "The U lowers the filled states of the shell that it acts on and raises the empty ones, so these figures depend on its size.", "The shares of the highest filled and the lowest empty state are means over any states that are degenerate with them. Those within 0.3 eV can differ, since a flatter band nearby can outweigh that state.", "The rest of the states lies in shells that aren't named, such as most elements' outer s, or in no orbital, as between the atoms. Most metals' empty p shells aren't projected on, so their neighbours' counts and shares take in part of that weight.", "The remaining notes are on the crystal's structure and ground state.", "In our tests on five chlorides and bromides, the gap in r²SCAN with a U was up to 1.5 eV too narrow.", "r²SCAN+U+rVV10 can choose the wrong magnetic order, or give one to a crystal that really has none."], "caution": "The crystal's structure or ground state is in some doubt; see the notes after the results.", "structure": {"origin_choice": 2, "cell": {"a": 9.652, "c": 8.15}, "sites": [["K", "4a", 0, 0.75, 0.125], ["V", "4b", 0, 0.25, 0.375], ["Cl", "16h", 0, 0.0664, 0.208]], "relaxed_in": "r²SCAN+U+rVV10 (U = 1 eV on V)", "starting_structure": "a calculated one from the Alexandria database"}, "values": {"filled_shells": {"K 3p": {"electrons_per_atom": 6.0, "centre_eV": -12.45, "lower_mark_eV": -12.5, "upper_mark_eV": -12.4}, "V 3d": {"electrons_per_atom": 3.4, "centre_eV": -2.15, "lower_mark_eV": -4.7, "upper_mark_eV": -0.1}, "Cl 3p": {"electrons_per_atom": 5.5, "centre_eV": -2.73, "lower_mark_eV": -3.8, "upper_mark_eV": -1.7}}, "shares_within_0.3_eV_of_the_valence_band_top_percent": {"V 3d": 62, "Cl 3p": 37, "the rest": 1}, "shares_within_0.3_eV_of_the_conduction_band_bottom_percent": {"V 3d": 74, "Cl 3p": 20, "the rest": 6}, "shares_of_the_highest_filled_state_percent": {"V 3d": 57, "Cl 3p": 43, "the rest": 1}, "shares_of_the_lowest_empty_state_percent": {"V 3d": 78, "Cl 3p": 16, "the rest": 6}, "other_spins_edge_below_the_valence_band_top_eV": 1.66, "other_spins_edge_above_the_conduction_band_bottom_eV": 0.93, "top_and_bottom_have_opposite_spins": false}, "ground_state": {"method": "r²SCAN+U+rVV10", "program": "our DFT code", "energy_above_hull_meV_per_atom": 95, "magnetic_order": "ferromagnetic", "kind_of_order_is_decided_in_this_method": false}, "notes_on_the_results": {"notes": ["The highest energy at which K 3p holds most of the states is −12.35 eV, and the next band begins 7.95 eV above that.", "The remaining notes are on the crystal's structure and ground state.", "The magnetic order is undecided, since the lowest states are too close to rank with confidence.", "The gap depends on the order: in r²SCAN+U+rVV10 and on the same k-points, another state, with opposed spins and no net moment, has a gap that is 0.23 eV wider.", "The electrons with a U may settle in several states, and this is the lowest that a search found in this cell."]}, "run_times": {"this_property": ["Our DFT code, r²SCAN+U+rVV10 single point with density of states (12 atoms, 4×4×4 k-mesh, 9×9×9 k-mesh for the density of states, spin-polarised): 60 s on 16 vCPUs (Intel Xeon)."]}}